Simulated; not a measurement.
{"formula": "ErP", "space_group": "Fm-3m", "property": "optical response and colour of a metal", "method": {"name": "r²SCAN", "program": "our DFT code", "known_error": "In our tests on 21 metals, its reflectance near 633 nm missed the measured one by 4 percentage points in the median, but by 19 to 28 in copper, TiN and AuAl₂, and in an earlier test by 38 in VN."}, "notes": ["The spectrum is that of independent particles, without local fields or spin–orbit coupling. The free electrons' damping isn't calculated, but taken as 0.1 eV. The transitions between bands are smeared by 0.1 eV, and their lifetimes, which would smooth peaks and dips, are left out.", "A reflectance is a flat surface's at normal incidence, and the colour is that of its mirror reflection in daylight. They and ε are means over polarisations. The film is free-standing and has that mean ε, and the sunlight is AM1.5G. The sphere is far smaller than the wavelength, and a value for a range is a mean over photon energy.", "The 4f electrons of Er are held in the core, so every transition from or to them is missing.", "The lowest plasmon is taken as the first energy at which ε₁ rises through zero with an ε₂ under 2, or under 5 if that zero is sharp. The strongest peak of energy loss can lie far higher. Over 8 eV ε₁ often grazes zero, so the plasmon can be many eV wide, and another zero could have counted. Its energy hasn't been tested against measurement.", "The remaining notes are on the crystal's structure and ground state.", "Er is calculated as trivalent, with its 4f electrons held in the core, so their moment and levels are left out. Its PAW file is pslibrary's, regenerated with an added f projector that was set by agreement with VASP."], "structure": {"cell": {"a": 5.605}, "sites": [["Er", "4a", 0, 0, 0], ["P", "4b", 0.5, 0.5, 0.5]], "relaxed_in": "r²SCAN", "starting_structure": "a calculated one from the Materials Project"}, "values": {"unscreened_plasma_energy_of_free_electrons_eV": 2.04, "lowest_plasmon_eV": 16.99, "interband_onset_eV": null, "reflectance_percent": {"450 nm": 33, "550 nm": 35, "633 nm": 37, "650 nm": 37}, "permittivity_at_633_nm": {"ε1": 7.6, "ε2": 10}, "interband_ε2": {"0.5 eV": 1.0, "0.75 eV": 0.9, "1 eV": 7.8, "1.25 eV": 11, "1.5 eV": 11, "2 eV": 10, "3 eV": 8.8, "5 eV": 8.9}, "colour_CIELAB": {"L*": 66, "a*": 2, "b*": 2, "C*": 3}, "sunlight_absorbed_by_an_opaque_piece_percent": 63, "daylight_through_a_10_nm_film_percent": 41, "absorption_of_a_small_sphere_in_water_um2_per_um3": {"400 to 700 nm": 12, "700 to 1350 nm": 4.3}, "mean_interband_ε2_from_800_to_2500_nm": 6.5}, "ground_state": {"method": "r²SCAN", "program": "our DFT code", "energy_above_hull_meV_per_atom": 0, "magnetic_order_without_4f_moments": "none"}, "notes_on_the_results": {"notes": ["The mean ε₁ first rises through zero at 0.52 eV, but with an ε₂ of 3.6 that is too damped to count as a plasmon. With such a loss a zero counts only if its width is under a fifth of its energy, and this one's width is 0.11 eV, which depends on the assumed damping. The lowest zero that is sharp, or has little loss, is the plasmon at 16.99 eV.", "Up to 8 eV, the mean ε₂ of the transitions between bands has local peaks of 12 at 1.6 eV and 9.8 at 6.2 eV. It is already over 1 at 0.3 eV, the lowest energy that is looked at, so no onset is given. But it falls under 1 higher up. Counting only energies below 5 eV, it stays there longest from 0.51 eV, and that stretch ends at 0.76 eV. A clear window, in which it stays under 1 just above the plasmon, is looked for only where the plasmon lies under 5 eV.", "The absorption of a small sphere of it in water has no strong, clear peak between 0.5 and 5 eV, but rises to 39 μm² per μm³ by 5 eV. The sphere's plasmon needs ε₁ near −3.5 and a small ε₂."]}, "run_times": {"this_property": ["Our DFT code, r²SCAN single point with independent-particle optics (2 atoms, 11×11×11 k-mesh, 19 empty bands): 7 s on 4 vCPUs (AMD EPYC)."]}}